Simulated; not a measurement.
{"subject": "Diffusion of one Ru adatom at a close-packed step of Ag(100)", "series": ["Adatoms at a close-packed step of Ag(100), in which the adatom changes", "Ru adatoms at a close-packed step of metals' fcc (100) faces, in which the substrate's metal changes"], "substrate": "The cell has Ag₈₀ and one adatom, in 11.53 × 13.21 Å at 84°, and is 24.0 Å high. It was cut from the fcc crystal (a = 4.077 Å in r²SCAN+rVV10), with close-packed rows along x, and its lowest 40 atoms are held. The slab is the vicinal (9 1 1) face, whose straight steps have no kinks and lie only four or five rows apart. The clean slab was relaxed in each semilocal method, also from one random shake, which found nothing lower by over 0.02 eV. No other reconstruction was tried, whatever the real face does.", "method": {"r²SCAN+rVV10": "Plane-wave PAW in the DFT code, with a cutoff of 450 eV (the middle of a smooth one), 3 × 3 k-points centred on Γ, Gaussian smearing of 0.15 eV extrapolated to zero, and a dipole correction. Spin is collinear, with a free moment. Each site and saddle is converged to 0.03 eV/Å on DFT's own forces, and each saddle's DFT curvature along its path is negative or nearly zero, unless a doubt says otherwise. Forces had an SCF tolerance of 1e-6 eV an atom, which is looser than the default. Each energy had the default, and the program's search for lower electronic states.", "PBEsol": "Converged in the same way at its own lattice constant (-0.6%), with a cutoff of 420 eV. Its points began at r²SCAN+rVV10's, and it had no search of its own for other sites or paths.", "RPBE": "Converged in the same way at its own lattice constant (+3.3%), with a cutoff of 420 eV. Its points began at r²SCAN+rVV10's, and it had no search of its own for other sites or paths.", "search": "The learned potential PET-MAD-S v1.6.0 and then PET-OMat-S v1.0.0, corrected to this case's 38 r²SCAN+rVV10 points, proposed the structures. From 19 unlike places it found 4 sites and traced 6 paths between sites, and 1 exchange with one surface atom, of which DFT followed the lowest if it came within about 0.6 eV of the hops. Every energy here is DFT's, but which sites a saddle joins, and the stability of each point in other directions, rest on that corrected potential.", "left_out": "The energies have no zero-point or thermal part, and no spin–orbit coupling. The cell is neutral, and the surface has no defects but those named."}, "known_errors": ["Against 5 measured barriers along steps, r²SCAN+rVV10's median error is 35% (0.27 eV), and against 10 measured Ehrlich–Schwoebel barriers it is 0.15 eV (120% of their mean size), with 0.68 eV the worst. PBEsol's are 39% and 136%, and RPBE's 30% and 98%. Always guessing the median measured value would err by 18% and 0.05 eV (44%), so both miss our marks. It was noticed afterwards that one measured descent probably counts from a trap at the step's brink. Counted so, r²SCAN+rVV10's median error falls to 0.10 eV (85%), which still misses. Real steps have kinks, at which descent can be easier. On flat faces, mostly of metals, r²SCAN+rVV10's barriers have a median error of 26% against 87 measurements, which misses our mark of 20%.", "Against 26 measured adsorption energies of metal atoms, nearly all on metals, r²SCAN+rVV10's median error is 26% (0.53 eV; always guessing the measured median gives 15%), and it binds too strongly in 21. That misses our mark of 10%.", "A harder search from other starts, begun on another potential, was made for 7 random cases of this sort (1 slower one had not ended, and may do worse). It changed none of 27 barriers by over 0.03 eV, and 1 more had a value in only one of the searches. Rearranged structures are only met by chance, and it met one over 0.1 eV below the usual search's lowest in none of those cases.", "In 4 random cases at steps, one more layer with a finer k-mesh and more vacuum changed barriers by a mean of 0.02 eV (4% of their mean size) and at most 0.05 eV, and adsorption energies by a mean of 0.01 eV (1% or less of their mean size) and at most 0.01 eV. It changed one case's Ehrlich–Schwoebel barriers by more, from +0.09 to -0.06 eV by a hop, and from -0.07 to -0.16 by exchange. Wider terraces weren't tried. "], "meanings": "An adsorption energy is from the clean slab and the free atom, and is negative where the atom binds. The terrace's hop runs along the step, between the first and second rows behind the edge's own. A barrier for descending counts from the lowest site at the brink, or from the terrace's if the brink has none. An Ehrlich–Schwoebel barrier is the descent's saddle less that of the terrace's hop. In an exchange the adatom takes the place of an atom of the edge, and pushes it out to the step's foot. Exchange on the terrace and along the foot isn't covered, though on some (100) faces it is the terrace's easier move.", "doubts": ["Some of these results are doubtful; see the notes after them."], "energies_eV": {"barrier for hopping on the terrace": {"r²SCAN+rVV10": 0.722, "PBEsol": 0.994, "RPBE": 0.736}, "barrier for hopping along the step's foot": {"r²SCAN+rVV10": 0.457, "PBEsol": 0.556, "RPBE": 0.436}, "barrier for descending by a hop": {"r²SCAN+rVV10": 1.091, "PBEsol": 1.347, "RPBE": 0.967}, "Ehrlich–Schwoebel barrier, by a hop": {"r²SCAN+rVV10": 0.399, "PBEsol": 0.419, "RPBE": 0.234}, "barrier for descending by exchange": {"r²SCAN+rVV10": 0.318, "PBEsol": 0.292, "RPBE": 0.207}, "Ehrlich–Schwoebel barrier, by exchange": {"r²SCAN+rVV10": -0.374, "PBEsol": -0.636, "RPBE": -0.526}, "energy at the step's foot, from the terrace": {"r²SCAN+rVV10": -0.487, "PBEsol": -0.488, "RPBE": -0.364}, "adsorption energy at the step's foot": {"r²SCAN+rVV10": -3.495, "PBEsol": -4.092, "RPBE": -2.669}, "adsorption energy in the rearranged structure": {"r²SCAN+rVV10": -3.839}}, "agreement_between_methods": ["The barrier for hopping along the step's foot spans 0.120 eV among these 3 methods, or 25% of their mean size.", "The adsorption energy at the step's foot spans 1.423 eV among these 3 methods, or 42% of their mean size.", "Of descent by a hop and descent by exchange, descent by exchange is lower in r²SCAN+rVV10, PBEsol and RPBE.", "They agree on the sign of each energy that more than one of them gives."], "rates_per_second": {"about": "At 25, 100, 250 and 400 °C, for crossing one copy of that saddle from the site that its barrier counts from, by transition-state theory with no tunnelling or recrossing. Every method takes r²SCAN+rVV10's prefactors, which treat the adatom alone, on a held slab, as a quantum harmonic oscillator. The prefactors haven't been checked against measurements, and an error of 0.1 eV in a barrier changes a rate 49-fold at 25 °C and 5.6-fold at 400 °C.", "hopping on the terrace": {"prefactor": "3.8e12, 3.8e12, 3.7e12, 3.7e12 (from vibrations of 3.3, 3.3 and 3.9 THz at the site, and 2.9 and 4.0 THz across the saddle)", "r²SCAN+rVV10": "2.4e0, 6.7e2, 4.2e5, 1.5e7", "PBEsol": "6.0e-5, 1.4e-1, 1.0e3, 1.4e5", "RPBE": "1.4e0, 4.3e2, 3.0e5, 1.2e7", "fastest_over_slowest": "4.0e4, 4.7e3, 4.2e2, 1.1e2"}, "hopping along the step's foot": {"prefactor": "3.7e12, 3.6e12, 3.6e12, 3.6e12 (from vibrations of 3.1, 3.5 and 4.1 THz at the site, and 2.9 and 4.2 THz across the saddle)", "r²SCAN+rVV10": "6.9e4, 2.4e6, 1.4e8, 1.4e9", "PBEsol": "1.5e3, 1.1e5, 1.6e7, 2.5e8", "RPBE": "1.6e5, 4.7e6, 2.3e8, 2.0e9", "fastest_over_slowest": "1.1e2, 42, 14, 7.9"}, "descending by a hop": {"prefactor": "4.4e12, 4.4e12, 4.4e12, 4.3e12 (from vibrations of 3.3, 3.3 and 4.0 THz at the site, and 2.6 and 3.8 THz across the saddle)", "r²SCAN+rVV10": "1.6e-6, 8.0e-3, 1.3e2, 2.9e4", "PBEsol": "7.5e-11, 2.8e-6, 4.6e-1, 3.6e2", "RPBE": "2.0e-4, 3.8e-1, 2.1e3, 2.5e5", "fastest_over_slowest": "2.7e6, 1.4e5, 4.6e3, 7.0e2"}, "descending by exchange": {"prefactor": "3.8e12, 3.8e12, 3.7e12, 3.7e12 (assumed to be that for hopping on the terrace, so these rates may be tenfold off or more)", "r²SCAN+rVV10": "1.6e7, 1.9e8, 3.2e9, 1.6e10", "PBEsol": "4.4e7, 4.3e8, 5.8e9, 2.4e10", "RPBE": "1.2e9, 6.0e9, 3.8e10, 1.1e11", "fastest_over_slowest": "75, 32, 12, 6.8"}}, "sites_and_saddles_in_r²SCAN+rVV10": {"terrace site": {"nearest_neighbours_A": "4 Ag at 2.69", "distance_beyond_the_edge's_row_A": -4.27, "height_over_the_edge's_row_A": 1.76, "most_displaced_atom_of_the_slab": "Ag, by 0.08 Å", "adatom's_Bader_charge_e": 0.08, "adatom's_Hirshfeld_moment_muB": 2.52, "cell's_moment_muB": 2.55, "change_in_the_work_function_eV": -0.08, "atoms_around_the_adatom_A": "Ru 0.00 0.00 0.00; Ag -1.49 -1.21 -1.88; Ag -1.49 1.72 -1.43; Ag 1.49 1.72 -1.43; Ag 1.49 -1.21 -1.88; Ag 0.00 0.58 -3.64"}, "saddle on the terrace": {"energy_over_the_terrace_site_eV": 0.722, "nearest_neighbours_A": "2 Ag at 2.62", "distance_beyond_the_edge's_row_A": -4.25, "height_over_the_edge's_row_A": 2.07, "most_displaced_atom_of_the_slab": "Ag, by 0.17 Å", "adatom's_Bader_charge_e": 0.13, "adatom's_Hirshfeld_moment_muB": 2.96, "cell's_moment_muB": 2.9, "change_in_the_work_function_eV": -0.14, "adatom's_rough_share_of_the_motion_along_the_path": 0.93, "atoms_around_the_adatom_A": "Ru 0.00 0.00 0.00; Ag 0.00 -1.22 -2.31; Ag 0.00 1.85 -1.85; Ag 2.84 1.67 -1.71; Ag -2.84 1.68 -1.71; Ag -2.84 -1.12 -2.15; Ag 2.84 -1.13 -2.15"}, "site at the brink": {"energy_over_the_terrace_site_eV": 0.03, "nearest_neighbours_A": "2 Ag at 2.69, 2 Ag at 2.70", "distance_beyond_the_edge's_row_A": -1.39, "height_over_the_edge's_row_A": 1.72, "most_displaced_atom_of_the_slab": "Ag, by 0.08 Å", "adatom's_Bader_charge_e": 0.08, "adatom's_Hirshfeld_moment_muB": 2.46, "cell's_moment_muB": 2.52, "change_in_the_work_function_eV": -0.1, "atoms_around_the_adatom_A": "Ru 0.00 0.00 0.00; Ag -1.49 -1.24 -1.86; Ag 1.50 -1.24 -1.86; Ag 1.49 1.70 -1.47; Ag -1.49 1.70 -1.47; Ag 0.00 0.57 -3.61"}, "saddle of the descent by a hop": {"energy_over_the_terrace_site_eV": 1.122, "nearest_neighbours_A": "2 Ag at 2.65", "distance_beyond_the_edge's_row_A": 0.67, "height_over_the_edge's_row_A": 2.04, "most_displaced_atom_of_the_slab": "Ag, by 0.07 Å", "adatom's_Bader_charge_e": 0.14, "adatom's_Hirshfeld_moment_muB": 3.11, "cell's_moment_muB": 3.17, "change_in_the_work_function_eV": -0.22, "adatom's_rough_share_of_the_motion_along_the_path": 0.96, "atoms_around_the_adatom_A": "Ru 0.00 0.00 0.00; Ag 1.51 -0.35 -2.15; Ag -1.51 -0.35 -2.14; Ag 0.00 1.50 -3.71; Ag 1.44 -3.17 -2.49; Ag -1.44 -3.17 -2.49"}, "saddle of the descent by exchange": {"energy_over_the_terrace_site_eV": 0.349, "nearest_neighbours_A": "1 Ag at 2.60, 1 Ag at 2.63, 1 Ag at 2.64, 1 Ag at 2.76, 1 Ag at 2.87", "distance_beyond_the_edge's_row_A": -1.06, "height_over_the_edge's_row_A": 1.04, "most_displaced_atom_of_the_slab": "Ag, by 1.21 Å, with its neighbours 1 Ru at 2.63, 1 Ag at 2.66, 1 Ag at 2.74, 1 Ag at 2.87 Å", "adatom's_Bader_charge_e": 0.11, "adatom's_Hirshfeld_moment_muB": 2.48, "cell's_moment_muB": 2.41, "change_in_the_work_function_eV": -0.01, "adatom's_rough_share_of_the_motion_along_the_path": 0.47, "atoms_around_the_adatom_A": "Ru 0.00 0.00 0.00; Ag -1.16 -1.95 -1.26; Ag -1.14 2.33 -0.45; Ag 2.09 1.38 -0.83; Ag 1.89 -1.63 -1.19; Ag 0.41 0.15 -2.84; Ag -2.37 0.13 -2.94; Ag 0.50 3.01 -2.54; Ag -3.77 1.28 -0.85"}, "site at the step's foot": {"energy_over_the_terrace_site_eV": -0.487, "nearest_neighbours_A": "2 Ag at 2.68, 1 Ag at 2.75, 1 Ag at 2.76, 1 Ag at 2.79", "distance_beyond_the_edge's_row_A": 2.84, "height_over_the_edge's_row_A": -0.19, "most_displaced_atom_of_the_slab": "Ag, by 0.11 Å", "adatom's_Bader_charge_e": 0.07, "adatom's_Hirshfeld_moment_muB": 2.34, "cell's_moment_muB": 2.32, "change_in_the_work_function_eV": -0.02, "atoms_around_the_adatom_A": "Ru 0.00 0.00 0.00; Ag -1.50 -1.03 -1.97; Ag 1.51 -1.04 -1.97; Ag -1.47 1.83 -1.44; Ag 1.47 1.83 -1.44; Ag 0.00 -2.79 -0.22; Ag 0.00 0.70 -3.71; Ag -2.88 -2.80 -0.24; Ag 2.88 -2.81 -0.24"}, "saddle along the step's foot": {"energy_over_the_terrace_site_eV": -0.03, "nearest_neighbours_A": "1 Ag at 2.60, 1 Ag at 2.80, 1 Ag at 2.83, 1 Ag at 2.84", "distance_beyond_the_edge's_row_A": 2.53, "height_over_the_edge's_row_A": 0.23, "most_displaced_atom_of_the_slab": "Ag, by 0.27 Å", "adatom's_Bader_charge_e": 0.13, "adatom's_Hirshfeld_moment_muB": 2.75, "cell's_moment_muB": 2.71, "change_in_the_work_function_eV": -0.06, "adatom's_rough_share_of_the_motion_along_the_path": 0.85, "atoms_around_the_adatom_A": "Ru 0.00 0.00 0.00; Ag -0.01 -0.70 -2.50; Ag -0.01 2.14 -1.80; Ag 1.42 -2.38 -0.58; Ag -1.44 -2.37 -0.58; Ag 2.87 -0.60 -2.23; Ag -2.88 -0.60 -2.22; Ag 2.86 2.20 -1.84; Ag -2.88 2.20 -1.84"}, "rearranged structure": {"energy_over_the_terrace_site_eV": -0.831, "nearest_neighbours_A": "2 Ag at 2.74, 2 Ag at 2.80, 2 Ag at 2.81, 2 Ag at 2.84", "distance_beyond_the_edge's_row_A": 0.0, "height_over_the_edge's_row_A": -0.14, "most_displaced_atom_of_the_slab": "Ag, by 2.80 Å, with its neighbours 1 Ag at 2.74, 1 Ag at 2.75, 1 Ru at 2.80, 2 Ag at 2.85 Å", "adatom's_Bader_charge_e": 0.02, "adatom's_Hirshfeld_moment_muB": 1.94, "cell's_moment_muB": 1.95, "change_in_the_work_function_eV": 0.07, "atoms_around_the_adatom_A": "Ru 0.00 0.00 0.00; Ag 1.46 -1.09 -2.05; Ag -1.46 -1.09 -2.05; Ag 0.00 -2.79 -0.23; Ag 0.00 2.75 0.54; Ag 1.49 1.80 -1.56; Ag -1.49 1.79 -1.56; Ag 2.83 0.01 0.17; Ag -2.83 0.00 0.17; Ag 0.00 0.68 -3.79; Ag 2.87 -2.82 -0.24; Ag -2.87 -2.83 -0.24"}}, "clean_surface": {"work_function_eV": {"r²SCAN+rVV10": 4.22, "PBEsol": 4.33, "RPBE": 3.98}}, "free_atom": {"moment_muB": {"r²SCAN+rVV10": 4.0, "PBEsol": 4.0, "RPBE": 4.0}}, "notes_on_the_results": {"doubts": ["The search met a structure in which the atom has gone beneath the surface, or displaced or reacted with its atoms, and which is 0.34 eV lower in r²SCAN+rVV10. So any barriers are those of a metastable adatom. In r²SCAN+rVV10 that structure is the exchange's end."]}, "run_times": ["r²SCAN+rVV10 relaxation of a bulk metal in the DFT code (1 atoms): 8 s on 8 vCPUs (AMD EPYC).", "r²SCAN+rVV10 relaxation of a clean slab (80 atoms): 482 s on 16 vCPUs (AMD EPYC).", "search for sites and paths on the learned potential PET-MAD-S v1.6.0 (81 atoms): 518 s on 8 vCPUs (AMD EPYC).", "r²SCAN+rVV10 single points that steer the search in the DFT code, 8 runs (81 atoms): 347 to 1,789 s each on 16 vCPUs (AMD EPYC, Intel Xeon).", "search for sites and paths on the learned potential PET-OMat-S v1.0.0, corrected to the DFT points so far, 3 runs (81 atoms): 146 to 369 s each on 8 vCPUs (AMD EPYC).", "r²SCAN+rVV10 points that settle a minimum, and its search for lower states, in the DFT code, 4 runs (81 atoms): 614 to 7,016 s each on 16 vCPUs (AMD EPYC, Intel Xeon).", "r²SCAN+rVV10 points that settle a saddle, and its search for lower states, in the DFT code, 4 runs (81 atoms): 793 to 5,297 s each on 16 vCPUs (AMD EPYC, Intel Xeon).", "r²SCAN+rVV10 single point of a clean slab, with the search for lower states, in the DFT code (80 atoms): 451 s on 16 vCPUs (AMD EPYC).", "r²SCAN+rVV10 states of a free atom in the DFT code (1 atoms): 40 s on 8 vCPUs (AMD EPYC).", "r²SCAN+rVV10 single points for the adatom's vibrations in the DFT code, 6 runs (81 atoms): 996 to 3,720 s each on 16 vCPUs (AMD EPYC, AMD EPYC 9755).", "PBEsol relaxation of a bulk metal in the DFT code (1 atoms): 8 s on 8 vCPUs (AMD EPYC).", "PBEsol relaxation of a clean slab, 2 runs (80 atoms): 33 to 220 s each on 16 vCPUs (AMD EPYC).", "PBEsol single point of a clean slab, with the search for lower states, in the DFT code (80 atoms): 230 s on 16 vCPUs (AMD EPYC).", "PBEsol states of a free atom in the DFT code (1 atoms): 14 s on 8 vCPUs (AMD EPYC).", "PBEsol points that settle a minimum, and its search for lower states, in the DFT code, 3 runs (81 atoms): 282 to 467 s each on 16 vCPUs (AMD EPYC, Intel Xeon).", "PBEsol points that settle a saddle, and its search for lower states, in the DFT code, 4 runs (81 atoms): 525 to 1,167 s each on 16 vCPUs (AMD EPYC, Intel Xeon).", "RPBE relaxation of a bulk metal in the DFT code (1 atoms): 8 s on 8 vCPUs (AMD EPYC).", "RPBE relaxation of a clean slab, 2 runs (80 atoms): 33 to 305 s each on 16 vCPUs (AMD EPYC).", "RPBE single point of a clean slab, with the search for lower states, in the DFT code (80 atoms): 247 s on 16 vCPUs (AMD EPYC).", "RPBE states of a free atom in the DFT code (1 atoms): 16 s on 8 vCPUs (AMD EPYC).", "RPBE points that settle a minimum, and its search for lower states, in the DFT code, 3 runs (81 atoms): 455 to 2,465 s each on 16 vCPUs (AMD EPYC, Intel Xeon).", "RPBE points that settle a saddle, and its search for lower states, in the DFT code, 4 runs (81 atoms): 765 to 1,988 s each on 16 vCPUs (AMD EPYC, Intel Xeon)."]}